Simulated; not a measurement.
{"formula": "BaLaSb2Se6", "space_group": "P2_1/c", "property": "Mössbauer parameters", "of": {"nucleus": "121Sb"}, "method": {"name": "r²SCAN+rVV10", "program": "dft", "known_error": "In our tests its isomer shifts missed 16 measured ones by 0.5 mm/s on average, and its quadrupole couplings missed 83 measured ones of various elements, three of them Sb's, by 10% in the median."}, "notes": ["The parameters are for atoms at rest. Velocities are for the γ ray of 37.13 keV. The coupling is eQVzz, for the ground level's tabulated quadrupole moment Q of −543 mb (Stone, IAEA, INDC(NDS)-0833, 2021). A site's number counts its element's sites in the structure's order.", "The isomer shift is against InSb, from the density at the nucleus by a straight line that is fitted to the measured shifts of 16 sites. In our tests that line put InSb itself at +0.47 mm/s, and not at zero. How well it ranks similar crystals hasn't been tested.", "Spin–orbit coupling is left out, which can move the gradients at and beside Sb. In our tests it moved some heavy elements' by next to nothing, and Bi's in Bi₂Se₃ by over half.", "The remaining notes are on the crystal's structure and ground state.", "Without spin–orbit coupling, a narrow gap in r²SCAN+rVV10 of a compound of Sb, Te, Hg or Tl can be too wide as well as too narrow."], "structure": {"cell": {"a": 4.397, "b": 15.309, "c": 16.874, "beta": 92.68}, "sites": [["Ba", "4e", 0.2378, 0.2101, 0.3273], ["La", "4e", 0.2046, 0.1268, 0.5929], ["Sb", "4e", 0.202, 0.6304, 0.4732], ["Sb", "4e", 0.2303, 0.5263, 0.6967], ["Se", "4e", 0.1692, 0.5337, 0.2055], ["Se", "4e", 0.1943, 0.0875, 0.9104], ["Se", "4e", 0.2465, 0.1715, 0.1281], ["Se", "4e", 0.2686, 0.7086, 0.0226], ["Se", "4e", 0.2797, 0.6734, 0.7791], ["Se", "4e", 0.3269, 0.0137, 0.4418]], "relaxed_in": "r²SCAN+rVV10", "starting_structure": "a calculated one from the Materials Project"}, "values": {"sites": {"Sb1": {"isomer_shift_mm_per_s": -5.87, "quadrupole_coupling_mm_per_s": 6.34, "Vzz_1e21_V_per_m2": -14.5, "asymmetry": 0.64, "Vzz_axis": "at 44° to its shortest bond (to Se)"}, "Sb2": {"isomer_shift_mm_per_s": -5.92, "quadrupole_coupling_mm_per_s": 6.3, "Vzz_1e21_V_per_m2": -14.4, "asymmetry": 0.41, "Vzz_axis": "at 35° to its shortest bond (to Se)"}}, "mean_isomer_shift_mm_per_s": -5.9}, "ground_state": {"method": "r²SCAN+rVV10", "program": "dft", "energy_above_hull_meV_per_atom": 0, "magnetic_order": "none"}, "notes_on_the_results": {"notes": ["By Löwdin's projections, Sb1's valence shell holds 1.87 s and 2.50 p electrons, of which the p orbital along the axis of Vzz holds 0.92 electrons, and the two across it 0.79 each on average; Sb2's valence shell holds 1.87 s and 2.50 p electrons, of which the p orbital along the axis of Vzz holds 0.92 electrons, and the two across it 0.79 each on average. These counts move charge from anions to cations, so they compare only between sites with like neighbours, and to about 0.03 electron. In our tests an imbalance of under 0.2 electron followed the gradient poorly. In a few test crystals an s electron was worth about −19 mm/s of shift, and a p electron +1."]}, "run_times": {"this_property": ["r²SCAN+rVV10 single point with electric field gradients (40 atoms, 40 k-points): 58 s on 16 vCPUs (AMD EPYC).", "r²SCAN+rVV10 single point (40 atoms, 40 k-points): 1.7 min on 16 vCPUs (AMD EPYC).", "Together these used 42 vCPU-minutes."]}}